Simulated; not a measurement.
{"reaction": "BH2(NEtMe) → BH2(NHMe) + C2H4", "what": "Loss of an alkene from NEtMe in (ethylmethylamino)borane, in the gas", "ligands": {"NEtMe": "ethylmethylamido", "NHMe": "methylamido"}, "about": "Each species is calculated as one uncharged molecule in vacuum, in its lowest form found, whatever its form in a real solid, liquid or vapour. Molecules are chosen to fill series, and some have never been made.", "series": ["Loss of an alkene from NEtMe in MH2(NEtMe), in the gas", "Loss of an alkene from X in BH2X, in the gas", "Loss of an alkene from NEtMe in B(NEtMe)Z2, in the gas"], "method": {"program": "The DFT code, in Gaussian basis sets, with all electrons and scalar relativity (X2C).", "structures": "Shapes, conformers and spins were searched with the learned potential OrbMol-v2. The lowest few of each spin were then relaxed in PBE0-D3(BJ), which also gave the harmonic vibrations. That used x2c-TZVPPall on C and H, and the energies' basis on other atoms.", "energies": "Single points on those structures, each with a search for lower electronic states, in x2c-TZVPPall (quadruple zeta from K on) with added diffuse functions, and with no counterpoise correction. Open shells are unrestricted, and so is a singlet where that lowers it. Each species has the spin that is lowest in ωB97M-V, which is the main method. ωB97M(2) is a double hybrid.", "CCSD(T)": "On restricted Hartree–Fock orbitals, in x2c-TZVPPall, plus MP2's change on going to x2c-QZVPPall with added diffuse functions. Hf to Hg instead have cc-pwCVTZ-PP and cc-pwCVQZ-PP, with core potentials. The valence is correlated, with any shells just under it, and the rest is frozen. It isn't extrapolated to a complete basis.", "thermal_terms": "An ideal gas at 1 bar, of rigid rotors with PBE0-D3(BJ)'s unscaled harmonic vibrations. The entropy of modes under about 100 cm⁻¹ is damped by Grimme's formula. Only one conformer counts, so entropies and free energies of floppy molecules are rough. All the methods share these terms, and the spin–orbit shift.", "charges_and_bond_orders": "Intrinsic charges and spin populations come from the DFT code's own form of intrinsic atomic orbitals, and bond orders are Wiberg–Mayer indices in similar orbitals.", "spin_orbit_coupling": "Only degenerate radicals' first-order lowering is counted, from their PBE0 orbitals, or for a free atom from the DFT code's built-in PBE atom."}, "check_against_measurements": "This kind of step is unchecked, as the check had no such case. On 16 measured enthalpies of reductive elimination (of H2, CH4, SiH4 or a halogen, mostly from groups 13 and 14), ωB97M-V is off by a mean of 11 kJ/mol (3.7%), and passes the marks that were set beforehand.", "check_of_the_search": "Of 139 random reactions that were searched again, with 2.5 times the effort and other random starts, 0 of 263 species and 2 of 32 saddles came out over 4 kJ/mol lower. The largest fall in a barrier was 41 kJ/mol (13%). The reaction enthalpies moved by a mean of 0.1 kJ/mol (0.04%). That leaves out 1 whose repeat hadn't ended.", "products_less_reactants": {"enthalpy_at_298_K_kJ_per_mol": {"ωB97M-V": 81.0, "PBE0-D3(BJ)": 93.9, "r²SCAN-D4": 85.5, "ωB97M(2)": 84.1, "CCSD(T)": 79.3}, "agreement": "The 5 values agree on its sign. They span 15 kJ/mol, or 18% of ωB97M-V's.", "its_parts_kJ_per_mol": {"ωB97M-V electronic energy": 91.3, "spin–orbit shift": 0.0, "PBE0-D3(BJ) zero-point energy": -14.6, "heating to 298 K": 4.3}, "PBE0-D3(BJ)_entropy_at_298_K_J_per_mol_K": 156, "ωB97M-V_Gibbs_energy_at_1_bar_kJ_per_mol": {"298 K": 35, "500 K": 2, "700 K": -29}, "D3(BJ)_dispersion's_part_of_PBE0's_value_kJ_per_mol": 9.5}, "barrier": {"path": "One step, in the reactant's spin, in which a hydrogen moves from the alkyl group's second carbon to the ligand's donor atom, whose bond to that group breaks. No other mechanism was searched, and one may be faster.", "search": "It's the lowest found in 24 tries with the learned potential OrbMol-v2, refined in PBE0-D3(BJ). It was followed downhill to both sides in PBE0-D3(BJ) too.", "check_against_measurements": "This kind of step is unchecked, as the check had no such case. A check on 9 measured activation energies (of β-hydride elimination from alkyls of B, Al and Ga, and of the decay of SiH4, Si2H6 and GeH4) missed its marks, as only 5 gave a saddle in PBE0. With ωB97M-V added for such saddles, 9 of the same cases give one, and ωB97M-V is off by a mean of 10 kJ/mol (6.3%), and most on Si2H6, whose saddle lies under its products. Its changes between like molecules are 83% off, and too few are clear for a verdict.", "from_the_separate_reactants_to_the_saddle_without_tunnelling": {"enthalpy_at_298_K_kJ_per_mol": {"ωB97M-V": 364.9, "PBE0-D3(BJ)": 356.0, "r²SCAN-D4": 340.3, "ωB97M(2)": 370.5, "CCSD(T)": 370.5}, "agreement": "The 5 values agree on its sign. They span 30 kJ/mol, or 8% of ωB97M-V's.", "its_parts_kJ_per_mol": {"ωB97M-V electronic energy": 390.6, "spin–orbit shift": 0.0, "PBE0-D3(BJ) zero-point energy": -27.4, "heating to 298 K": 1.8}, "PBE0-D3(BJ)_entropy_at_298_K_J_per_mol_K": 13, "ωB97M-V_Gibbs_energy_at_1_bar_kJ_per_mol": {"298 K": 361, "500 K": 358, "700 K": 354}, "D3(BJ)_dispersion's_part_of_PBE0's_value_kJ_per_mol": -0.1}, "saddle_in_PBE0-D3(BJ)": {"imaginary_wavenumber_cm⁻¹": 2197, "breaking": [{"bond": "C–H", "length_Å": 1.424, "order": 0.35}, {"bond": "N–C", "length_Å": 1.994, "order": 0.4}], "forming": [{"bond": "N–H", "length_Å": 1.349, "order": 0.31}], "moving_hydrogen's_intrinsic_charge_e": 0.34, "centre's_intrinsic_charge_e": 0.0, "atoms_Å": "B 0.000 0.000 0.000; H 1.193 0.140 -0.054; H -0.671 0.102 -0.992; C 0.866 0.659 3.253; C 0.651 -0.645 2.775; N -0.571 -0.231 1.255; C -1.969 -0.498 1.486; H 0.007 0.630 2.117; H 0.330 0.996 4.130; H 1.786 1.167 3.001; H 1.387 -1.138 2.153; H -0.059 -1.304 3.262; H -2.170 -1.573 1.488; H -2.281 -0.100 2.459; H -2.602 -0.044 0.718"}}, "rates": {"method": "Transition-state theory for this one path, with no tunnelling or recrossing. It's capped where the step or its reverse would outrun the collisions of hard spheres 5 Å across. It's the forward rate alone, in the high-pressure limit, so a small molecule at a reactor's pressure can be far slower, and a surface far faster. The rates aren't checked against measurements, and an error of 10 kJ/mol changes one 8-fold at 300 °C. The methods share their entropies, whose error can be tenfold too, and isn't in the spread.", "200 °C": {"log10_of_the_rate_per_s": {"ωB97M-V": -26.6, "PBE0-D3(BJ)": -25.6, "r²SCAN-D4": -23.8, "ωB97M(2)": -27.2, "CCSD(T)": -27.2}, "spread_across_methods_in_powers_of_ten": 3.3, "in_ωB97M-V": {"set_by": "the saddle", "ΔH_kJ_per_mol": 367, "log10_of_the_prefactor_of_exp(−ΔH/RT)_per_s": 13.9}}, "300 °C": {"log10_of_the_rate_per_s": {"ωB97M-V": -19.4, "PBE0-D3(BJ)": -18.6, "r²SCAN-D4": -17.2, "ωB97M(2)": -19.9, "CCSD(T)": -19.9}, "spread_across_methods_in_powers_of_ten": 2.7, "in_ωB97M-V": {"set_by": "the saddle", "ΔH_kJ_per_mol": 367, "log10_of_the_prefactor_of_exp(−ΔH/RT)_per_s": 14.1}}, "400 °C": {"log10_of_the_rate_per_s": {"ωB97M-V": -14.4, "PBE0-D3(BJ)": -13.7, "r²SCAN-D4": -12.4, "ωB97M(2)": -14.8, "CCSD(T)": -14.8}, "spread_across_methods_in_powers_of_ten": 2.3, "in_ωB97M-V": {"set_by": "the saddle", "ΔH_kJ_per_mol": 368, "log10_of_the_prefactor_of_exp(−ΔH/RT)_per_s": 14.2}}}, "species": [{"species": "BH2(NEtMe)", "name": "(ethylmethylamino)borane", "formula": "C3H10BN", "spin": "singlet", "starts_relaxed": {"by the learned potential": 32, "by DFT, until clearly higher": 2}, "in_PBE0-D3(BJ)": {"bonds_to_the_centre": [{"ligand": "H", "count": 2, "distances_Å": {"B–H": 1.197}, "bond_order": 0.98, "relaxed_force_constant_N_per_m": 368, "ligand's_intrinsic_charge_e": 0.0}, {"ligand": "NEtMe", "count": 1, "distances_Å": {"B–N": 1.384}, "bond_order": 1.46, "relaxed_force_constant_N_per_m": 691, "ligand's_intrinsic_charge_e": 0.04}], "angles_degrees": {"H–B–H": [122], "H–B–N": [119]}, "centre's_charge_e": {"intrinsic": -0.04, "Bader": 1.97}, "dipole_moment_D": 2.03, "highest_filled_level_eV": -7.39, "orbital_gap_eV": 7.19, "zero_point_energy_kJ_per_mol": 350.4, "entropy_at_298_K_J_per_mol_K": 331, "strongest_harmonic_infrared_bands_[cm⁻¹,km/mol]": [[1545, 77], [2564, 121], [2645, 147], [3025, 90], [3134, 59]], "atoms_Å": "B 0.000 0.000 0.000; H -0.556 -0.064 -1.058; H 1.006 0.632 0.151; C 0.693 -1.977 2.814; C 0.077 -0.651 2.403; N -0.535 -0.673 1.085; C -1.752 -1.452 1.004; H 1.459 -2.281 2.098; H 1.160 -1.886 3.796; H -0.050 -2.774 2.877; H -0.680 -0.353 3.138; H 0.843 0.123 2.395; H -1.570 -2.510 1.213; H -2.489 -1.091 1.729; H -2.172 -1.367 0.005"}}, {"species": "BH2(NHMe)", "name": "(methylamino)borane", "formula": "CH6BN", "spin": "singlet", "starts_relaxed": {"by the learned potential": 24, "by DFT, until clearly higher": 1}, "in_PBE0-D3(BJ)": {"bonds_to_the_centre": [{"ligand": "H", "count": 2, "distances_Å": {"B–H": 1.196}, "bond_order": 0.98, "relaxed_force_constant_N_per_m": 370, "ligand's_intrinsic_charge_e": 0.01}, {"ligand": "NHMe", "count": 1, "distances_Å": {"B–N": 1.383}, "bond_order": 1.48, "relaxed_force_constant_N_per_m": 697, "ligand's_intrinsic_charge_e": 0.01}], "angles_degrees": {"H–B–H": [122], "H–B–N": [119]}, "centre's_charge_e": {"intrinsic": -0.02, "Bader": 1.98}, "dipole_moment_D": 2.03, "highest_filled_level_eV": -7.89, "orbital_gap_eV": 7.72, "zero_point_energy_kJ_per_mol": 201.6, "entropy_at_298_K_J_per_mol_K": 268, "strongest_harmonic_infrared_bands_[cm⁻¹,km/mol]": [[809, 55], [1559, 75], [2566, 102], [2649, 156], [3035, 53]], "atoms_Å": "B 0.000 0.000 0.000; H 0.036 0.761 0.923; H -0.775 -0.912 -0.049; C 0.993 -0.628 -2.240; N 0.886 0.179 -1.047; H 1.982 -1.085 -2.328; H 0.251 -1.423 -2.197; H 0.811 -0.037 -3.142; H 1.542 0.942 -1.009"}}, {"species": "C2H4", "name": "ethylene", "formula": "C2H4", "smiles": "C=C", "spin": "singlet"}], "run_times": ["search over shapes, conformers and spins, with the learned potential OrbMol-v2, 3 runs (6 to 15 atoms): 14 to 38 s each on 4 vCPUs (AMD EPYC).", "PBE0-D3(BJ) relaxations and vibrations, in the DFT code, 3 runs (6 to 15 atoms): 10 to 79 s each on 4 vCPUs (AMD EPYC).", "single points in four functionals, with PBE0's charges and bond orders, in the DFT code, 4 runs (6 to 15 atoms): 17 to 81 s each on 4 vCPUs (AMD EPYC).", "CCSD(T) in a triple-zeta basis, and MP2 in a quadruple-zeta one, in the DFT code, 2 runs (15 atoms): 47 to 53 s each on 16 vCPUs (AMD EPYC).", "CCSD(T) in a triple-zeta basis, and MP2 in a quadruple-zeta one, in the DFT code (9 atoms): 15 s on 8 vCPUs (AMD EPYC).", "CCSD(T) in a triple-zeta basis, and MP2 in a quadruple-zeta one, in the DFT code (6 atoms): 5 s on 4 vCPUs (AMD EPYC).", "search for the saddle point, with the learned potential OrbMol-v2 (15 atoms): 222 s on 4 vCPUs (AMD EPYC).", "PBE0-D3(BJ) saddle search and vibrations, in the DFT code (15 atoms): 187 s on 4 vCPUs (AMD EPYC)."]}